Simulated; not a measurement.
{"formula": "CaPt6Ga12", "space_group": "R-3m", "property": "relaxed structure and formation energy", "method": {"name": "r²SCAN", "program": "our DFT code", "known_error": "On alloys and other crystals with few anions or none in our tests, it missed measured formation enthalpies by 0.05 eV per atom and volumes by 1.5% on average. Its competing phases and elements may have used any of our builds. Put on one zero, their energies agreed within 0.13 meV per atom in nine of ten, but about one magnetic run in fifty ended in another state."}, "notes": ["A learned potential took the relaxation's first steps, and DFT finished it. No distortion of lower symmetry was looked for, except any that an order of spins or orbitals brings, so the crystal may be unstable against one.", "The values with spin–orbit coupling rest on a further run, with no atom moved. All the others leave it out. In our tests on six compounds, our DFT code and VASP differed by 0.01 eV per atom on average in the coupling's effect on the formation energy.", "The hull is built from a list of measured and predicted phases of these elements, in the same method. Most of those were relaxed by a learned potential and then loosely by DFT, which in a few left the potential's cell as it was.", "In our tests the cohesive energies of 22 transition metals missed by 0.4 eV per atom on average, and a compound carries its elements' errors in proportion.", "The states at the Fermi level are averaged over about 0.1 eV.", "A label such as Ga1 counts that element's sites, in the structure's order.", "The formation energy is relative to fcc Ca, fcc Pt and α-Ga.", "Our list of phases has no other structure of this formula, so none was compared."], "structure": {"cell": {"a": 11.336, "c": 8.732}, "sites": [["Ca", "3a", 0, 0, 0], ["Pt", "18h", 0.1428, 0.8572, 0.5726], ["Ga", "18g", 0.3886, 0, 0.5], ["Ga", "18h", 0.0845, 0.9155, 0.3107]], "relaxed_in": "r²SCAN", "before_relaxation": {"source": "a calculated one from the Alexandria database", "space_group": "R-3m", "cell": {"a": 11.478, "c": 8.795}, "sites": [["Ca", "3a", 0, 0, 0], ["Pt", "18h", 0.1427, 0.8573, 0.5733], ["Ga", "18g", 0.3881, 0, 0.5], ["Ga", "18h", 0.0845, 0.9155, 0.3107]]}}, "values": {"formation_energy_eV_per_atom": -0.613, "energy_above_hull_meV_per_atom": 71, "cohesive_energy_eV_per_atom": 4.31, "band_gap_eV": 0.0, "states_at_fermi_level_per_eV_per_atom": 0.17, "unenhanced_sommerfeld_coefficient_mJ_per_K2_per_mol_of_atoms": 0.39, "density_g_per_cm3": 10.49, "volume_Å3_per_atom": 17.05, "magnetic_order": "none", "formation_energy_with_spin_orbit_eV_per_atom": -0.597, "band_gap_with_spin_orbit_eV": 0.0, "states_at_fermi_level_with_spin_orbit_per_eV_per_atom": 0.17, "dimensions_of_bonding": 3, "is_polar": false, "nearest_neighbours_Å": {"Pt–Ga": 2.51, "Ca–Ga": 3.18}, "neighbours": {"Ca": "18 Ga (6 at 3.18 and 12 at 3.80 Å) and 6 Pt at 3.83 Å", "Pt": "8 Ga at 2.51 to 2.81 Å, 2 Pt at 3.08 Å and 1 Ca at 3.83 Å", "Ga1": "4 Pt (2 at 2.51 and 2 at 2.64 Å), 5 Ga (1 at 2.53, 2 at 2.75 and 2 at 3.11 Å) and 2 Ca at 3.80 Å [2 more Ga at 3.50 Å]", "Ga2": "4 Pt (1 at 2.56, 2 at 2.65 and 1 at 2.81 Å), 5 Ga (2 at 2.75, 2 at 2.87 and 1 at 3.25 Å) and 1 Ca at 3.18 Å"}, "lowest_mixture_of_other_formulas": [{"formula": "PtGa2", "space_group": "Fm-3m", "share_of_atoms": 0.568, "formation_energy_eV_per_atom": -0.63, "structure_is_from": "the Materials Project"}, {"formula": "CaPt3Ga5", "space_group": "Pnma", "share_of_atoms": 0.284, "formation_energy_eV_per_atom": -0.785, "structure_is_by_analogy": true}, {"formula": "Ca2Pt3Ga9", "space_group": "Cmcm", "share_of_atoms": 0.147, "formation_energy_eV_per_atom": -0.697, "structure_is_by_analogy": true}], "energy_above_that_mixture_meV_per_atom": 71}, "notes_on_the_results": {"notes": ["No lower state came from starting with parallel spins."]}, "run_times": {"relaxation_and_ground_state": ["The learned potential PET-MAD, first guess at the structure, which DFT may not use (19 atoms): 10 s on 4 vCPUs (Intel Xeon).", "Our DFT code, r²SCAN single point, 2 runs (19 atoms): 15 s (28 k-points, spin-polarised) and 20 s (100 k-points, light settings) on 4 vCPUs.", "Our DFT code, r²SCAN single point, 3 runs (19 atoms): from 14 s (100 k-points, spin-polarised, light settings) to 27 s (7×7×7 k-mesh) on 16 vCPUs (Intel Xeon), summing to 59 s.", "Our DFT code, r²SCAN relaxation (19 atoms, 175 k-points, 6 steps): 10 s on 16 vCPUs (AMD EPYC).", "Our DFT code, r²SCAN single point with band energies, 4 runs (19 atoms, 175 k-points): from 24 s (bands at 289 k-points) to 39 s (bands at 103 k-points) on 16 vCPUs, summing to 2.0 min.", "Our DFT code, r²SCAN single point with density of states (19 atoms, 4×4×4 k-mesh, 8×8×8 k-mesh for the density of states): 13 s on 16 vCPUs (Intel Xeon).", "Our DFT code, r²SCAN+SOC single point with density of states (19 atoms, 4×4×4 k-mesh, 8×8×8 k-mesh for the density of states): 61 s on 16 vCPUs (Intel Xeon).", "Together these used 73 vCPU-minutes."]}}